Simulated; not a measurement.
{"material": "amorphous SiO₂/largely crystalline HfO₂ with an oxide layer of 50% Ge and 50% Y", "family": "dipole layers between amorphous silica and largely crystalline hafnia", "design": {"dopant": "Y", "codopant": "Ge", "share": 50}, "added_cations_1e14_per_cm2": {"Ge": 3.63, "Y": 3.63}, "method": "Learned potentials made this structure. NEP89 quenched the two films, and PET-MAD relaxed them, and then, with every mass set to 25 u, melted the middle of the stack at 5000 K, held it at 3200 K for 4.5 ps, cooled it to 1400 K in 9 ps and then to 100 K, and relaxed it. r²SCAN at 500 eV (PAW, Γ point, dipole correction) then relaxed it for up to 12 steps, towards 0.12 eV/Å. Atoms tagged 0 stayed where the potentials put them, and those tagged 2 moved as one body. The undoped stacks' and crystalline oxides' values were calculated beforehand in the DFT code, with the same PAW files. A threshold shift is the vacuum step of a blank, which is the same stack with a layer of HfO₂, less this stack's.", "check_against_measurements": "This method missed its check: for six elements, differences between mean shifts were 0.32 V off, where 0.25 was allowed and predicting no change gives 0.44. That supports a large change's direction, and not its size. The other quantities are unchecked. No measured shift was compared for Ge. Measured with Y alone, in other stacks: −0.14 V for 0.1 nm of its oxide, and −0.22 V for 0.7 nm (Zheng et al., IEEE Transactions on Electron Devices, 2022).", "limits": "There is no silicon channel, gate metal or fixed charge, and the layer was put at the interface by hand. The potentials have no explicit long-range electrostatics. PET-MAD's energies favour large dipoles more than r²SCAN's do, so it probably exaggerates differences between layers. The slab's free faces can set its gap. The melt's height is fixed by an assumed volume for each oxide, which the added thickness mostly repeats.", "note": "This is one small glass. Its step scatters from glass to glass by 0.6 to 1.2 V, depending on the layer, so only the mean of many is a prediction. A state's shares are as the DFT code divides it among the atoms, and another division would give other shares.", "zero_of_the_shifts": "The blank only adds HfO₂ to HfO₂, which should shift nothing, yet its vacuum step lies 0.26 ± 0.05 V from that of the stack with no layer, for an unknown cause. So the zero of these shifts is unsure by about that much, and those from the blank were mostly more negative than the measured ones. This layer's mean shift is negative from the blank and positive from the stack with no layer, so the calculation doesn't show which way it moves a threshold.", "threshold_shift_of_all_cells_V": {"mean": -0.162, "standard_error": 0.073, "cells": 127, "mean_from_the_stack_with_no_layer": 0.098}, "r2SCAN": {"vacuum_step_hafnia_less_silica_eV": -1.357, "slab_gap_eV": 3.988, "highest_filled_state_shares": {"O": 0.95, "Si": 0.0, "Hf": 0.04, "Ge": 0.01, "Y": 0.01}, "lowest_empty_state_shares": {"O": 0.4, "Si": 0.0, "Hf": 0.59, "Ge": 0.01, "Y": 0.0}, "threshold_shift_V": 0.018, "largest_force_left_eV_per_angstrom": 0.089, "dopants": {"Ge": {"effective_coordination_number": 4.07, "oxygen_bond_angstrom": 1.768, "share_of_its_oxygens_on_Si": 0.29, "share_of_its_oxygens_on_Hf": 0.59}, "Y": {"effective_coordination_number": 4.76, "oxygen_bond_angstrom": 2.223, "share_of_its_oxygens_on_Si": 0.44, "share_of_its_oxygens_on_Hf": 0.56}}, "Si_O_Si_bridges": 42, "oxygens_on_one_Si": 12, "O_O_bonds": 0}, "structure_from_the_learned_potentials": {"cell_angstrom": [10.5, 10.5, 30.0], "elements": "O Si O O O O Si O O O Si O O O Si O O Si O Si O Si O O O Si O Si Si O Si Si O O O O Si O O O O O Si O O O O O Si Si Si Si O O O O O O O O Si O O Si Si Si O O Si O Si O Hf O O O Hf Hf Hf O O O Hf Hf O O O Hf Hf O O Hf O O O O Hf O O Hf Hf Hf O O O O O O Hf O Hf O O O O O Hf O Hf Hf O Hf O Hf O O O O O O Hf O Hf O O O O O Hf Hf O O O O O O Ge O Ge O O O O Y Y Ge Y O O O O O O Y Ge O", "tags": "1010111101100101101110101000101111011100001000010010101001000001011011002222222111221221121211111221122211222111212121212121212122112212121112111111111111111111111111", "positions_angstrom": [[8.171, 0.463, 14.106], [9.276, 6.598, 9.153], [1.08, 10.274, 10.412], [2.996, 5.014, 5.436], [7.449, 3.026, 11.143], [0.016, 6.348, 13.24], [7.232, 3.808, 12.571], [1.236, 0.979, 12.914], [1.563, 6.036, 7.167], [8.992, 6.317, 10.75], [0.319, 0.515, 11.653], [9.256, 2.443, 7.72], [2.486, 1.594, 9.16], [2.897, 0.1, 15.441], [8.118, 1.306, 7.61], [9.796, 9.942, 12.275], [3.54, 5.67, 12.356], [5.619, 5.34, 8.707], [3.258, 0.169, 11.503], [2.597, 0.227, 10.062], [6.977, 2.743, 13.751], [3.418, 9.474, 7.69], [5.408, 1.476, 10.949], [8.483, 7.932, 8.635], [5.383, 10.096, 12.874], [4.455, 5.193, 6.139], [5.246, 6.572, 5.776], [1.819, 4.564, 6.503], [8.25, 10.102, 12.726], [4.248, 5.209, 7.797], [4.582, 0.774, 12.157], [0.723, 3.214, 10.622], [1.866, 3.217, 14.114], [0.289, 4.558, 11.427], [0.328, 7.123, 9.099], [5.515, 7.361, 11.796], [1.686, 9.613, 15.939], [2.13, 2.904, 11.421], [0.644, 3.569, 9.008], [4.739, 2.2, 7.853], [10.146, 8.079, 6.725], [4.772, 8.794, 7.114], [9.68, 5.564, 12.046], [6.522, 4.073, 8.188], [7.016, 1.912, 6.576], [3.622, 9.763, 9.293], [6.17, 6.789, 8.235], [7.647, 0.375, 11.45], [5.922, 2.996, 7.097], [5.887, 7.631, 6.861], [6.989, 1.562, 10.59], [8.675, 8.676, 7.209], [3.891, 1.874, 13.152], [8.685, 10.321, 7.258], [10.261, 1.92, 10.971], [0.257, 4.085, 6.4], [2.465, 3.141, 7.025], [8.562, 4.698, 12.827], [2.119, 8.528, 7.543], [7.323, 1.287, 9.024], [10.026, 3.853, 7.854], [3.101, 0.407, 6.957], [5.366, 3.873, 5.837], [5.018, 5.809, 11.776], [0.922, 7.451, 7.606], [7.211, 1.585, 14.86], [5.995, 4.822, 12.612], [9.201, 5.213, 8.254], [2.3, 2.219, 12.936], [5.234, 5.303, 10.24], [3.167, 1.871, 7.705], [7.318, 8.254, 6.371], [9.704, 2.44, 23.034], [8.349, 9.443, 24.495], [3.098, 5.939, 24.505], [8.349, 5.939, 24.496], [9.717, 5.938, 23.028], [7.047, 4.187, 24.134], [9.716, 9.44, 23.026], [9.383, 5.941, 20.846], [2.829, 5.168, 15.87], [6.886, 6.015, 20.46], [1.802, 7.689, 24.135], [7.054, 7.69, 24.126], [1.616, 5.952, 20.701], [8.29, 0.703, 22.544], [5.899, 2.441, 24.563], [2.651, 3.658, 17.086], [7.983, 7.678, 20.51], [3.04, 4.182, 22.554], [10.481, 6.19, 16.915], [1.794, 0.691, 24.142], [6.748, 7.971, 18.555], [1.618, 2.416, 20.155], [6.667, 4.054, 18.925], [5.137, 7.84, 14.56], [5.349, 9.516, 19.183], [0.646, 2.44, 24.564], [5.569, 4.187, 22.75], [5.487, 2.396, 19.28], [2.775, 4.327, 20.43], [4.464, 5.94, 23.032], [0.321, 4.187, 22.752], [5.909, 5.945, 24.554], [9.759, 0.97, 18.931], [9.467, 2.447, 20.885], [3.053, 7.692, 22.55], [5.568, 0.694, 22.75], [4.452, 2.441, 23.041], [4.093, 4.05, 18.806], [2.82, 0.733, 20.538], [4.154, 5.863, 20.821], [5.91, 9.438, 24.556], [6.877, 9.434, 20.654], [5.579, 7.691, 22.738], [8.982, 9.63, 17.538], [7.047, 0.692, 24.133], [6.925, 2.387, 20.752], [4.464, 9.441, 23.034], [0.114, 9.311, 18.989], [3.09, 2.442, 24.523], [2.74, 7.671, 20.403], [8.291, 4.18, 22.546], [8.098, 4.19, 20.43], [0.657, 5.943, 24.559], [4.129, 0.717, 19.101], [3.098, 9.442, 24.506], [4.159, 2.515, 20.919], [0.32, 0.694, 22.751], [3.039, 0.703, 22.555], [5.416, 5.749, 18.992], [4.167, 7.668, 18.948], [1.796, 4.187, 24.141], [8.341, 2.441, 24.514], [4.126, 9.422, 20.91], [0.331, 7.69, 22.741], [1.617, 9.67, 20.37], [8.304, 7.692, 22.541], [8.085, 0.699, 20.389], [0.195, 5.926, 18.832], [9.428, 9.437, 20.767], [0.656, 9.437, 24.557], [4.096, 2.18, 16.968], [1.301, 7.681, 18.916], [7.629, 8.635, 13.023], [9.624, 4.047, 18.996], [0.099, 2.546, 19.178], [1.755, 4.635, 18.607], [8.101, 8.119, 17.44], [5.796, 0.902, 15.248], [2.013, 8.034, 15.728], [8.141, 7.518, 15.877], [4.804, 9.609, 17.127], [2.094, 5.279, 13.772], [4.138, 7.428, 16.345], [5.864, 8.417, 13.139], [9.853, 0.923, 16.494], [0.239, 9.771, 15.199], [8.094, 2.027, 16.111], [1.266, 10.075, 17.476], [6.656, 0.72, 18.863], [9.211, 7.547, 18.831], [5.401, 5.962, 17.125], [10.207, 7.458, 15.198], [4.404, 0.596, 16.241], [0.865, 2.496, 17.455]]}, "structure_after_r2SCAN": {"cell_angstrom": [10.5, 10.5, 30.0], "elements": "O Si O O O O Si O O O Si O O O Si O O Si O Si O Si O O O Si O Si Si O Si Si O O O O Si O O O O O Si O O O O O Si Si Si Si O O O O O O O O Si O O Si Si Si O O Si O Si O Hf O O O Hf Hf Hf O O O Hf Hf O O O Hf Hf O O Hf O O O O Hf O O Hf Hf Hf O O O O O O Hf O Hf O O O O O Hf O Hf Hf O Hf O Hf O O O O O O Hf O Hf O O O O O Hf Hf O O O O O O Ge O Ge O O O O Y Y Ge Y O O O O O O Y Ge O", "tags": "1010111101100101101110101000101111011100001000010010101001000001011011002222222111221221121211111221122211222111212121212121212122112212121112111111111111111111111111", "positions_angstrom": [[8.175, 0.682, 14.075], [9.276, 6.598, 9.153], [1.109, 10.283, 10.452], [2.996, 5.014, 5.436], [7.432, 3.274, 10.987], [0.007, 6.509, 13.04], [7.195, 3.996, 12.45], [1.26, 1.098, 12.901], [1.563, 6.036, 7.167], [8.893, 6.345, 10.714], [0.352, 0.592, 11.65], [9.256, 2.443, 7.72], [2.486, 1.594, 9.16], [2.76, 0.402, 15.108], [8.118, 1.306, 7.61], [9.788, 10.069, 12.258], [3.548, 5.917, 12.22], [5.619, 5.34, 8.707], [3.289, 0.326, 11.48], [2.61, 0.237, 10.057], [6.826, 2.841, 13.496], [3.418, 9.474, 7.69], [5.408, 1.695, 10.869], [8.483, 7.932, 8.635], [5.471, 10.294, 12.72], [4.455, 5.193, 6.139], [5.246, 6.572, 5.776], [1.819, 4.564, 6.503], [8.25, 10.311, 12.69], [4.248, 5.209, 7.797], [4.618, 0.97, 12.078], [0.741, 3.291, 10.625], [1.942, 3.292, 14.246], [0.26, 4.651, 11.373], [0.328, 7.123, 9.099], [5.568, 7.549, 11.552], [1.573, 9.892, 15.632], [2.12, 3.106, 11.533], [0.644, 3.569, 9.008], [4.739, 2.2, 7.853], [10.146, 8.079, 6.725], [4.772, 8.794, 7.114], [9.628, 5.639, 11.982], [6.522, 4.073, 8.188], [7.016, 1.912, 6.576], [3.622, 9.763, 9.293], [6.17, 6.789, 8.235], [7.703, 0.671, 11.463], [5.922, 2.996, 7.097], [5.887, 7.631, 6.861], [6.996, 1.763, 10.537], [8.675, 8.676, 7.209], [3.931, 2.029, 13.118], [8.685, 10.321, 7.258], [10.313, 1.987, 10.956], [0.257, 4.085, 6.4], [2.465, 3.141, 7.025], [8.582, 4.75, 12.821], [2.119, 8.528, 7.543], [7.323, 1.287, 9.024], [10.026, 3.853, 7.854], [3.101, 0.407, 6.957], [5.366, 3.873, 5.837], [5.041, 6.012, 11.678], [0.922, 7.451, 7.606], [7.112, 1.818, 14.711], [6.048, 5.103, 12.564], [9.201, 5.213, 8.254], [2.327, 2.314, 13.005], [5.208, 5.315, 10.221], [3.167, 1.871, 7.705], [7.318, 8.254, 6.371], [9.475, 2.672, 22.575], [8.12, 9.676, 24.036], [2.869, 6.171, 24.046], [8.119, 6.171, 24.037], [9.487, 6.17, 22.569], [6.818, 4.419, 23.675], [9.487, 9.673, 22.567], [9.182, 6.177, 20.398], [2.729, 5.489, 15.492], [6.692, 6.251, 20.015], [1.573, 7.921, 23.676], [6.824, 7.922, 23.667], [1.416, 6.157, 20.227], [8.061, 0.936, 22.085], [5.67, 2.674, 24.104], [2.46, 3.853, 16.555], [7.794, 7.91, 20.046], [2.811, 4.414, 22.094], [10.387, 6.393, 16.482], [1.565, 0.924, 23.683], [6.588, 8.245, 18.129], [1.413, 2.645, 19.709], [6.487, 4.266, 18.489], [5.039, 8.004, 14.253], [5.16, 9.734, 18.768], [0.417, 2.672, 24.105], [5.34, 4.419, 22.291], [5.278, 2.625, 18.81], [2.584, 4.538, 19.955], [4.235, 6.172, 22.573], [0.091, 4.419, 22.292], [5.679, 6.177, 24.095], [9.581, 1.203, 18.518], [9.252, 2.697, 20.439], [2.824, 7.924, 22.091], [5.339, 0.926, 22.291], [4.223, 2.673, 22.582], [3.908, 4.283, 18.343], [2.607, 0.955, 20.079], [3.942, 6.087, 20.382], [5.68, 9.67, 24.097], [6.678, 9.67, 20.234], [5.35, 7.923, 22.279], [8.822, 9.869, 17.14], [6.818, 0.924, 23.674], [6.72, 2.609, 20.293], [4.234, 9.673, 22.575], [-0.066, 9.534, 18.589], [2.861, 2.675, 24.064], [2.552, 7.885, 19.954], [8.062, 4.413, 22.087], [7.904, 4.418, 19.974], [0.428, 6.175, 24.1], [3.922, 0.927, 18.652], [2.869, 9.675, 24.047], [3.946, 2.742, 20.454], [0.091, 0.926, 22.292], [2.81, 0.935, 22.096], [5.238, 5.946, 18.563], [3.988, 7.86, 18.509], [1.566, 4.419, 23.682], [8.111, 2.674, 24.054], [3.915, 9.644, 20.458], [0.102, 7.922, 22.282], [1.409, 9.888, 19.981], [8.075, 7.924, 22.082], [7.871, 0.936, 19.933], [0.043, 6.141, 18.396], [9.222, 9.656, 20.323], [0.427, 9.669, 24.098], [4.01, 2.442, 16.6], [1.124, 7.919, 18.485], [7.638, 8.831, 12.888], [9.443, 4.284, 18.55], [-0.09, 2.782, 18.72], [1.584, 4.835, 18.117], [7.929, 8.364, 17.005], [5.758, 1.04, 15.07], [1.902, 8.325, 15.426], [8.039, 7.769, 15.446], [4.6, 9.794, 16.745], [2.006, 5.373, 13.444], [3.967, 7.592, 15.986], [5.88, 8.592, 12.922], [9.699, 1.161, 16.101], [0.137, 10.026, 14.882], [7.96, 2.387, 15.918], [1.141, 10.364, 17.153], [6.448, 0.936, 18.415], [9.04, 7.75, 18.374], [5.328, 6.185, 16.715], [10.136, 7.731, 14.868], [4.271, 0.822, 15.933], [0.681, 2.718, 17.013]]}, "run_times": ["melt and quench of 2 cells with the learned potential PET-MAD, 64 runs (166 atoms): 2,985 to 5,822 s each on 4 vCPUs (AMD EPYC, Intel Xeon).", "r²SCAN relaxation, 128 runs (166 atoms): 103 to 894 s each on 16 vCPUs (AMD EPYC, Intel Xeon).", "HSE06 single point, 4 runs (166 atoms): 470 to 863 s each on 16 vCPUs (AMD EPYC, Intel Xeon)."]}